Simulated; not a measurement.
{"formula": "Sr3LaV4O12", "space_group": "I4/m", "property": "band gap", "method": {"name": "HSE06, without phonons or spin–orbit coupling", "program": "dft", "known_error": "In our tests on seven magnetic oxides of Ti or V, HSE06's gap was 0.9 to 2.2 eV wider than the measured one."}, "notes": ["HSE06 can hold up moments and open a false gap in a compound that is really a metal, as many with one d electron or a mixed valence are.", "The remaining notes are on the crystal's structure and ground state.", "r²SCAN+U can choose the wrong magnetic order, or give one to a crystal that really has none.", "A U can give moments to a compound with one d electron that really has none, as it does the metal SrVO₃, and VO₂, whose ions really pair.", "With a U, an order of the d orbitals can distort a crystal far more than it really does."], "caution": "Some of these results are doubtful; see the notes after them.", "structure": {"cell": {"a": 7.68, "c": 7.854}, "sites": [["Sr", "2a", 0, 0, 0], ["Sr", "4c", 0, 0.5, 0], ["La", "2b", 0, 0, 0.5], ["V", "8f", 0.25, 0.25, 0.25], ["O", "8h", 0.2624, 0.2644, 0], ["O", "16i", 0.0065, 0.2479, 0.243]], "relaxed_in": "r²SCAN+U (U = 1 eV on V)", "starting_structure": "a guess, made by putting other elements into another crystal's structure, and relaxing or resizing it with learned potentials"}, "values": {"band_gap_eV": 0.3, "gap_type": null, "least_direct_gap_eV": null, "sizes_of_the_largest_moments_within_atomic_spheres_μB": {"V": 1.17}}, "ground_state": {"method": "r²SCAN+U", "program": "dft", "energy_above_hull_meV_per_atom": 0, "band_gap_eV": 0.0, "magnetic_order": "antiferromagnetic"}, "notes_on_the_results": {"notes": ["Those differ slightly, which adds to the error of any difference between the runs, and can by itself fail a check.", "Whether the gap is direct is left open, since the calculated cell, of 40 atoms, is nearly 8 copies of a smaller one, whose bands it folds together.", "HSE06's state is the lower of two that were found with the d or f orbitals filled differently, by 1 meV per atom.", "The remaining notes are on the crystal's structure and ground state.", "The crystal's relaxation began in space group Im-3m with 20 atoms in the primitive cell, and didn't keep that symmetry.", "Against the structure on which the magnetic orders were first compared, the lowest one's relaxation strains the crystal by up to 1.5% and shifts atoms by up to 0.14 Å.", "The crystal comes out as a metal with its U, which suits insulators: a U favours moments, and an order of charges or orbitals that would open a gap can be missed."]}, "run_times": {"this_property": ["HSE06 single point with band energies, 3 runs (40 atoms, 36 k-points, spin-polarised): from 2.0 min to 2.5 min (both of those: bands at 5 k-points) on 32 vCPUs (AMD EPYC), summing to 6.6 min.", "PBEsol+U single point (40 atoms, 8 k-points, spin-polarised): 26 s on 4 vCPUs (AMD EPYC).", "PBEsol+U search for the lowest filling of the orbitals (40 atoms, 8 k-points, spin-polarised, light settings): 7.3 min on 16 vCPUs (AMD EPYC).", "PBEsol+U single point (40 atoms, 8 k-points, spin-polarised): 17 s on 4 vCPUs (AMD EPYC).", "Together these used 5.5 vCPU-hours."]}}